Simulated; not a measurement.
{"formula": "Pr2Co12P7", "space_group": "P-6", "property": "relaxed structure and formation energy", "method": {"name": "r²SCAN", "program": "our DFT code", "known_error": "On magnetic metals in our tests, it missed measured formation enthalpies by 0.08 eV per atom and volumes by 2% on average. Its competing phases and elements may have used any of our builds. Put on one zero, their energies agreed within 0.13 meV per atom in nine of ten, but about one magnetic run in fifty ended in another state."}, "notes": ["The hull is built from a list of measured and predicted phases of these elements, in the same method. Most of those were relaxed by a learned potential and then loosely by DFT, which in a few left the potential's cell as it was.", "The states at the Fermi level are averaged over about 0.1 eV.", "A label such as Pr1 counts that element's sites, in the structure's order.", "The formation energy is relative to double hcp Pr, ferromagnetic fcc Co (lower in r²SCAN than its usual form) and black P (measured enthalpies usually start from red P or else from white P, which lies higher).", "Our list of phases has no other structure of this formula, so none was compared.", "Pr is calculated as trivalent, with its 4f electrons held in the core, so their moment and levels are left out. Its PAW file is pslibrary's, regenerated with an added f projector that was set by agreement with VASP.", "Holding 4f in the core leaves false steps in formation energy from one lanthanide to the next. The energy above the hull mostly cancels these steps. r²SCAN puts the magnetic metals Cr, Fe and Co too low in energy beside many of their compounds, so one that has been made can seem unstable, most of all where that element is among its competing phases. In our tests, the formation energies of CoSb, Co₂P, Zr₂Co, HfCo₂, FeGe, FeSi and Cr₃Si lay about 0.1 to 0.2 eV per atom above measured ones, but those of Pt's alloys with Cr or Fe (CrPt₃, FePt, FePt₃ and Fe₃Pt) lay about as far below. A frozen 4f shell overstates the lanthanides' contraction.", "r²SCAN can give a metal moments that are too large, or that the real one lacks, and can choose the wrong order."], "structure": {"cell": {"a": 9, "c": 3.699}, "sites": [["Pr", "1a", 0, 0, 0], ["Pr", "1d", "1/3", "2/3", 0.5], ["Co", "3j", 0.0908, 0.3916, 0], ["Co", "3j", 0.3961, 0.2137, 0], ["Co", "3k", 0.0476, 0.7611, 0.5], ["Co", "3k", 0.5519, 0.1266, 0.5], ["P", "1e", "2/3", "1/3", 0], ["P", "3j", 0.0733, 0.6372, 0], ["P", "3k", 0.2697, 0.0417, 0.5]], "relaxed_in": "r²SCAN", "before_relaxation": {"source": "a calculated one from the Materials Project", "space_group": "P-6", "cell": {"a": 8.998, "c": 3.698}, "sites": [["Pr", "1a", 0, 0, 0], ["Pr", "1d", "1/3", "2/3", 0.5], ["Co", "3j", 0.0911, 0.3916, 0], ["Co", "3j", 0.3958, 0.2135, 0], ["Co", "3k", 0.048, 0.7614, 0.5], ["Co", "3k", 0.5517, 0.1264, 0.5], ["P", "1e", "2/3", "1/3", 0], ["P", "3j", 0.0733, 0.6371, 0], ["P", "3k", 0.2698, 0.0418, 0.5]]}}, "values": {"formation_energy_eV_per_atom": -0.654, "energy_above_hull_meV_per_atom": 12, "band_gap_eV": 0.0, "states_at_fermi_level_per_eV_per_atom": 0.39, "unenhanced_sommerfeld_coefficient_mJ_per_K2_per_mol_of_atoms": 0.93, "density_g_per_cm3": 7.72, "volume_Å3_per_atom": 12.36, "magnetic_order_without_4f_moments": "ferromagnetic", "kind_of_order_is_decided_in_this_method": true, "net_moment_without_4f_moments_μB_per_formula_unit": 9.42, "dimensions_of_bonding": 3, "is_polar": false, "nearest_neighbours_Å": {"Co–P": 2.11, "Pr–P": 2.89}, "neighbours": {"Pr1": "6 P at 2.92 Å, 12 Co (6 at 3.02, 3 at 3.09 and 3 at 3.20 Å) and 2 Pr at 3.70 Å [PrP₆ trigonal prism; 3 more P at 3.64 Å]", "Pr2": "6 P at 2.89 Å, 9 Co (6 at 2.98 and 3 at 3.09 Å) and 2 Pr at 3.70 Å [PrP₆ trigonal prism; 3 more P at 3.69 Å]", "Co1 and Co3": "4 P at 2.23 to 2.35 Å, 5 Co at 2.43 to 2.82 Å and 3 Pr at 2.98 to 3.20 Å [CoP₄ tetrahedron, angles 106 to 115°]", "Co2": "4 P (1 at 2.11, 1 at 2.17 and 2 at 2.31 Å), 7 Co (1 at 2.43, 2 at 2.60 and 4 at 2.66 Å) and 1 Pr at 3.09 Å [CoP₄ tetrahedron, angles 101 to 113°]", "Co4": "5 P (1 at 2.26, 2 at 2.45 and 2 at 2.62 Å) and 9 Co at 2.62 to 2.82 Å", "P1": "9 Co (3 at 2.11 and 6 at 2.45 Å)", "P2": "7 Co (5 at 2.17 to 2.29 and 2 at 2.62 Å) and 2 Pr at 2.89 Å", "P3": "7 Co at 2.26 to 2.35 Å and 2 Pr at 2.92 Å"}, "lowest_mixture_of_other_formulas": [{"formula": "PrCo5P3", "space_group": "Cmcm", "share_of_atoms": 0.857, "formation_energy_eV_per_atom": -0.702, "structure_is_by_analogy": true}, {"formula": "Co2P", "space_group": "Fm-3m", "share_of_atoms": 0.143, "formation_energy_eV_per_atom": -0.455, "structure_is_by_analogy": true}], "energy_above_that_mixture_meV_per_atom": 12}, "notes_on_the_results": {"notes": ["DFT reaches this structure both by itself and after a learned potential has taken the relaxation's first steps. No distortion of lower symmetry was looked for, except any that an order of spins or orbitals brings, so the crystal may be unstable against one.", "Through its 6 P, each Pr shares faces with 2 Pr, edges with 12 Co, and corners with 18 Co. Through their 4 P, Co1 and Co3 each share edges with 3 Pr and 5 Co, and corners with 2 Pr and 14 Co (Co–P–Co 108 to 148°). Through its 4 P, Co2 shares edges with 1 Pr and 7 Co, and corners with 4 Pr and 12 Co (Co–P–Co 106 to 148°). Through its 5 P, Co4 shares edges with 1 Pr and 11 Co, and corners with 4 Pr and 12 Co (Co–P–Co 109 to 142°).", "The Co₂P in the mixture lies 50 meV per atom below a measured form, which is in space group Pnma (COD 9009202)."]}, "run_times": {"relaxation_and_ground_state": ["The learned potential PET-OMat, first guess at the structure, which DFT may not use (21 atoms): 11 s on 4 vCPUs (AMD EPYC).", "Our DFT code, r²SCAN single point, 2 runs (21 atoms, spin-polarised): 34 s (54 k-points) and 39 s (63 k-points) on 4 vCPUs (AMD EPYC).", "Our DFT code, r²SCAN single point, 20 runs: from 10 s (21 atoms, 275 k-points, light settings) to 24 min (42 atoms, 216 k-points, spin-polarised, light settings) on 16 vCPUs (AMD EPYC), summing to 48 min.", "Our DFT code, r²SCAN relaxation, 5 runs (spin-polarised): from 16 s (21 atoms, 72 k-points, 2 steps) to 7.7 min (42 atoms, 75 k-points, 8 steps) on 16 vCPUs (AMD EPYC), summing to 15 min.", "Our DFT code, r²SCAN single point, 3 runs (21 atoms, 275 k-points, spin-polarised, light settings): 1.7 to 5.0 min each on 16 vCPUs (AMD EPYC), summing to 10 min.", "Our DFT code, r²SCAN single point, 2 runs (21 atoms, 275 k-points, spin-polarised, light settings): 4.9 to 5.0 min each on 32 vCPUs (AMD EPYC).", "Our DFT code, r²SCAN single point, with its SCF unconverged (21 atoms, 275 k-points, spin-polarised, light settings): 10 min on 16 vCPUs (AMD EPYC).", "Our DFT code, r²SCAN single point with band energies (21 atoms, 468 k-points, bands at 132 k-points, spin-polarised): 92 s on 16 vCPUs (AMD EPYC).", "Together these used 28 vCPU-hours."]}}